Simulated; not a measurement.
{"formula": "SrBi2Ta2O9", "space_group": "Aea2", "property": "Seebeck coefficient against doping and temperature", "of": {"carriers": "holes"}, "method": {"name": "Boltzmann equation at a constant relaxation time, on HSE06's bands with spin–orbit coupling, as our own script fitted them to its levels and r²SCAN's", "program": "The DFT code and BoltzTraP2 26.3.1", "known_error": "In our only tests with gaps over 1 eV in r²SCAN, on three oxides and TiCoSb, whose gaps reach 2.2 eV, it fell short of all 14 measured coefficients, typically by a third."}, "notes": ["BoltzTraP2 interpolated the bands from 159 k-points that symmetry leaves distinct, and misses further points near the edges by about 2 meV.", "Each mass is that of one parabolic band with as many holes and the same conductivity or Seebeck coefficient.", "The values without an axis are for grains of all orientations side by side.", "While one sign of carrier conducts, the coefficient depends on how the relaxation time changes with energy, and not on its length. The second set of values has scattering in proportion to the density of states, which in doped crystals missed measurements by more, nearly always falling short, and sometimes had the wrong sign.", "Doping only moves the Fermi level in the static crystal's bands, which is crude at 10²¹ per cm³. Phonon drag and polarons are left out, and whether the crystal can be so doped or so heated isn't calculated."], "caution": "Some of these results are doubtful; see the notes after them.", "structure": {"cell": {"a": 5.554, "b": 25.159, "c": 5.585}, "sites": [["Sr", "4a", 0, 0, 0], ["Bi", "8b", 0.0064, 0.2003, 0.1081], ["Ta", "8b", 0.0004, 0.0833, 0.5016], ["O", "4a", 0, 0, 0.4866], ["O", "8b", 0.0113, 0.158, 0.477], ["O", "8b", 0.2385, 0.424, 0.7305], ["O", "8b", 0.2406, 0.0744, 0.7507], ["O", "8b", 0.2455, 0.2501, 0.8035]], "relaxed_in": "r²SCAN", "starting_structure": "a calculated one from the Alexandria database"}, "values": {"net_doping_per_cm3": [1e+18, 1e+19, 1e+20, 1e+21], "seebeck_coefficient_microvolt_per_K": {"300 K": [684, 486, 290, 123], "600 K": [778, 580, 382, 194], "900 K": [823, 625, 427, 232]}, "seebeck_coefficient_with_scattering_by_density_of_states_microvolt_per_K": {"300 K": [630, 432, 238, 63], "600 K": [718, 520, 323, 140], "900 K": [776, 578, 380, 192]}, "seebeck_coefficient_by_axis_microvolt_per_K": {"a": {"300 K": [685, 486, 290, 117], "600 K": [773, 575, 378, 189], "900 K": [817, 619, 421, 226]}, "b": {"300 K": [679, 482, 291, 145], "600 K": [794, 596, 399, 211], "900 K": [839, 641, 443, 247]}, "c": {"300 K": [684, 486, 291, 127], "600 K": [781, 583, 386, 198], "900 K": [827, 629, 431, 236]}}, "conductivity_over_relaxation_time_1e18_per_ohm_m_s": {"300 K": [0.011, 0.11, 1.1, 9.8], "600 K": [0.009, 0.09, 0.9, 8.4], "900 K": [0.0077, 0.077, 0.77, 7.3]}, "conductivity_over_relaxation_time_by_axis_1e18_per_ohm_m_s": {"a": {"300 K": [0.017, 0.17, 1.7, 15], "600 K": [0.014, 0.14, 1.4, 13], "900 K": [0.012, 0.12, 1.2, 11]}, "b": {"300 K": [0.0017, 0.017, 0.16, 1.5], "600 K": [0.0015, 0.015, 0.15, 1.5], "900 K": [0.0014, 0.014, 0.14, 1.4]}, "c": {"300 K": [0.014, 0.14, 1.4, 12], "600 K": [0.012, 0.12, 1.2, 11], "900 K": [0.01, 0.1, 1.0, 9.7]}}, "fermi_level_below_the_valence_band_top_eV": {"300 K": [-0.14, -0.08, -0.02, 0.07], "600 K": [-0.34, -0.22, -0.1, 0.03], "900 K": [-0.57, -0.39, -0.21, -0.02]}, "conductivity_mass_in_electron_masses": {"300 K": [2.6, 2.6, 2.7, 2.9], "600 K": [3.1, 3.1, 3.1, 3.3], "900 K": [3.6, 3.6, 3.7, 3.8]}, "seebeck_mass_in_electron_masses": {"300 K": [4.4, 4.4, 4.4, 4.6], "600 K": [4.5, 4.5, 4.5, 4.6], "900 K": [4.3, 4.3, 4.3, 4.2]}, "highest_power_factor_over_relaxation_time_1e10_W_per_m_K2_s": {"300 K": 15, "600 K": 32, "900 K": 39}, "doping_at_that_power_factor_per_cm3": {"300 K": 1e+21, "600 K": 1e+21, "900 K": 1e+21}, "seebeck_coefficient_at_that_power_factor_microvolt_per_K": {"300 K": 123, "600 K": 194, "900 K": 232}, "gap_of_these_bands_eV": 3.72}, "ground_state": {"method": "r²SCAN", "program": "dft", "energy_above_hull_meV_per_atom": 5, "magnetic_order": "none"}, "notes_on_the_results": {"notes": ["The bands are r²SCAN's, corrected by a fit to HSE06's own levels at 48 k-points. Near the edges the fit misses a point that is left out of it by about 13 meV, on average.", "The bands have a gap of 3.72 eV, against a gap of 2.84 eV in r²SCAN with spin–orbit coupling.", "Within 0.3 eV of their top, the valence bands have maxima at the zone-boundary point k = (0.5, 0.5, 0.5) (one valley, shared by 2 bands), at a point near k = (0.5, 0.01, 0.46) (2 valleys, 0.06 eV lower), at the zone-boundary point k = (0.5, 0.5, 0.5) (one valley, 0.09 eV lower), at Γ (one valley, 0.11 eV lower) and further off at other points. Here k is in the reciprocal axes of the conventional cell. Near the valence band's top the fit misses one of HSE06's own levels by 69 meV, so a valley there may be only the fit's, and the holes' masses and coefficients may be well off. Near the conduction band's bottom the fit misses one of HSE06's own levels by 30 meV. Valleys with a barrier of under 15 meV between them count as one.", "The highest power factor is sought among the dopings of 10¹⁷ to 10²¹ per cm³ that give the coefficient the carriers' own sign, and leave the Fermi level within 0.5 eV of the gap. At 300, 600 and 900 K it is still rising at one of those limits.", "The remaining notes are on the crystal's structure and ground state.", "The crystal lies 5 meV per atom above another structure of this formula, a measured one (COD 1525918) in space group Cmc2_1.", "Without spin–orbit coupling, a wide gap in r²SCAN of an oxide of Bi is typically within about 10% of the measured edge of absorption."]}, "run_times": {"this_property": ["r²SCAN+SOC single point with band energies, 7 runs (28 atoms, 32 k-points): from 27 s (bands at 8 k-points) to 89 s (bands at 62 k-points) on 16 vCPUs (AMD EPYC), summing to 7.8 min.", "Gaussian-process model of a hybrid's correction to the bands, 4 runs: 2 s each on 4 vCPUs (AMD EPYC), summing to 8 s.", "HSE06+SOC single point with band energies, 7 runs (28 atoms, 15 k-points, bands at 6 k-points, light settings): 2.0 to 2.3 min each on 32 vCPUs (AMD EPYC), summing to 15 min.", "BoltzTraP2, band interpolation and Boltzmann transport (28 atoms, 44 bands, 159 irreducible k-points): 8 s on 4 vCPUs (AMD EPYC).", "BoltzTraP2, band interpolation and search for valleys (28 atoms, 44 bands, 159 irreducible k-points): 4 s on 4 vCPUs (AMD EPYC).", "Together these used 10 vCPU-hours."]}}